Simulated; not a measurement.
{"title": "Dissociative adsorption, on bare amorphous HfO₂: HfCl₄ dissociates at its bond to Cl", "sort": "dissociative adsorption", "process": "Steps of this sort occur in chemical vapour and atomic layer deposition. These molecules and this surface are one of many combinations that were calculated for comparison, and need not be a working process.", "equation": "HfCl₄ → HfCl₃* + Cl*", "notation": "A star marks what is bound to the surface.", "surface": "bare amorphous HfO₂", "molecules": ["HfCl₄, hafnium tetrachloride"], "series": [{"series": "on several surfaces: HfCl₄ dissociates at its bond to Cl", "what_changes": "the surface", "here": "bare amorphous HfO₂"}, {"series": "on bare amorphous HfO₂: MCl₄ dissociates at its bond to Cl", "what_changes": "the central atom M", "here": "Hf"}, {"series": "on bare amorphous HfO₂: HfL₄ dissociates at its bond to L", "what_changes": "the ligand L", "here": "Cl"}], "method": {"slab": "The slab was cut from a glass that the learned potential PET-MAD-S 1.6 quenched from the melt, and that r²SCAN+rVV10 relaxed to zero stress. Its lower part is held, and carries three split water molecules. That potential placed the water, and annealed the slab, and r²SCAN+rVV10 then chose among several forms. This is one patch of 1.2 nm² of one glass, whose sites differ from each other and from other patches'. For this record DFT relaxed all but the 49 held atoms of the slab's 93 (Hf₂₈H₆O₅₉), in a periodic cell of 11.05 by 10.82 Å at 92° (1.19 nm²) that is 27.5 Å high. Any DFT that went into making the slab beforehand, as for its lattice constants, was done in our DFT code, another plane-wave PAW code.", "dft": "Plane-wave PAW DFT in VASP 6.6.1, with a cutoff of 500 eV, the Γ point alone, Gaussian smearing of 0.01 eV and a dipole correction. Each gas is one molecule in a box, at the same cutoff. The PAW datasets are VASP's Cl_h, H_GW, Hf_sv_GW and O_GW_new, whose projectors are applied in real space on slabs. Structures were converged on r²SCAN+rVV10's own forces, to 0.03 eV/Å unless a doubt says otherwise, by our optimiser, in which a learned potential only chooses the next point. Each energy is then a single point from a fresh start, with its total moment held at a whole number. Where a closed shell on a slab had orbitals that polarise easily, or a narrow gap, a start with opposed moments was tried too, and a triplet if that won, if the gap was narrow or, in r²SCAN+rVV10, if one atom had filled and empty levels close together. A molecule with a small gap was tried at other total moments. Other methods began from r²SCAN+rVV10's moments, and on a slab kept an open shell's total. The lowest state is given, and that search can miss a lower one. The values in HSE06-D3(BJ), rev-vdW-DF2 and RPBE are such single points on r²SCAN+rVV10's structures, and not those methods' own minima or saddles. RPBE has no dispersion term, so can put a state that dispersion binds, as it does a large adsorbed molecule, far too high. Short launches in RPBE start each run, seed its spins, and print the charges of r²SCAN+rVV10's orbitals, which they then hold still. Their energies and forces, of which VASP can warn, aren't used.", "search": "Paths were searched with the potential PET-MAD (PET-MAD-S 1.6, learned from r²SCAN without spin), with D3(BJ) added. From 16 choices of reacting atoms it relaxed 224 poses with the bonds half made, tried to climb from 32 of them to saddles, and drove the bonds from 20 other starts, and found 33 paths, repeats included. The choices were of these sorts: with the molecule's Hf brought to an O atom bonded to two Hf, and its Cl to a Hf atom bonded to five O, across the bond between those; with the molecule's Hf brought to an O atom bonded to two Hf, and its Cl to a Hf atom bonded to five O; with the molecule's Hf brought to an O atom bonded to two Hf, and its Cl to a Hf atom bonded to six O, across the bond between those; with the molecule's Hf brought to an O atom bonded to two Hf, and its Cl to a Hf atom bonded to six O; with the molecule's Hf brought to an O atom bonded to three Hf, and its Cl to a Hf atom bonded to five O, across the bond between those; with the molecule's Hf brought to an O atom bonded to three Hf, and its Cl to a Hf atom bonded to five O; with the molecule's Hf brought to an O atom bonded to three Hf, and its Cl to a Hf atom bonded to six O, across the bond between those; with the molecule's Hf brought to an O atom bonded to three Hf, and its Cl to a Hf atom bonded to six O. A second learned potential made 167 further searches for saddles and relaxed 200 poses of the adsorbed gas. 6 of the lowest paths were then tried in DFT. The record gives one that runs downhill from the gas if there is one, and otherwise the lowest, preferring those without side reactions. Each saddle has a negative curvature in DFT, and was followed down on both sides. A lower path, or another reaction altogether, may exist. Any barrier between the gas and the path's start wasn't searched for in DFT.", "zero_point_terms": "They are harmonic, from the vibrations of 14 atoms at and around the reacting bonds, with all the others held. Each is for r²SCAN+rVV10's own states, and needn't suit a method whose value is between others. DFT's are from central differences of 0.03 Å, which soften the turning of an X–H, so that a free H₂'s or HF's reads up to about 200i cm⁻¹. "}, "known_errors": ["This sort of step missed our check against measurements. Against 2 measured activation energies of water's and methanol's sticking on Si(001), with zero-point terms added, r²SCAN+rVV10 was off by 0.45 eV on average (123% of their mean size), and too low in each. On the same structures the error was 0.27 eV (74%) in HSE06-D3(BJ), 0.33 eV (92%) in rev-vdW-DF2, 0.15 eV (40%) in RPBE. An apparent activation energy of sticking is only a rough measure of the saddle's energy from the gas. No precursor was checked. These checks, and any counts of repeated searches, are from calculations in our DFT code, another code. On our DFT code's structures for 81 cases, VASP's barriers and energies differed from that code's by a mean 0.016 eV in r²SCAN+rVV10 (1.4% of their mean size), by 0.009 eV or less in HSE06-D3(BJ) and RPBE (under 1%), and by 0.031 eV in rev-vdW-DF2 (3%). In the 38 quickest of 64 cases that were repeated whole, r²SCAN+rVV10's values differed by a median 0.013 eV (1%). But three of those searches ended with another path or site, and had values up to fourfold, or 1.5 eV, apart.", "In 97 random steps of this kind, searched with one potential, a second search with twice the tries found a path more than 0.1 eV lower, or one with no barrier, in 16, where barriers averaged 0.9 eV. Three slower ones hadn't ended, and neither search can find a mechanism that wasn't among its routes.", "In our DFT code, a finer k-mesh moved barriers and reaction energies by under 0.01 eV on average (under 1%), and by 0.17 eV at most.", "Energies are electronic ones, extrapolated to no smearing, with no zero-point, thermal or entropy terms and no spin–orbit coupling. They hold for this slab and coverage, and the slab's size wasn't varied for this case."], "doubts": ["Some of these results are doubtful; see the notes after them."], "reacting_bonds": {"site_and_mechanism": "with the molecule's Hf brought to an O atom bonded to three Hf, and its Cl to a Hf atom bonded to six O, across the bond between those", "bonds_to_form": ["Hf94–O81", "Cl96–Hf55"], "bonds_to_break": ["Hf94–Cl96"], "bonds_free_to_break_or_stay": ["O81–Hf55"]}, "outcome": "One saddle was found on the path.", "values": [{"quantity": "barrier"}, {"quantity": "saddle's energy from the gas"}, {"quantity": "reverse barrier"}, {"quantity": "adsorption energy", "definition": "The energy of the adsorbed complex less that of the reactants apart. It's negative where the gas binds. The value includes a change of the surface's own, in which O66–Hf74 parted. Only places near the reacting sites were searched.", "eV": {"r²SCAN+rVV10": -3.46, "HSE06-D3(BJ)": -3.67, "rev-vdW-DF2": -3.01, "RPBE": -1.51}, "agreement": "The slab's 3 methods with dispersion agree on the sign, and span 0.66 eV, or 19% of r²SCAN+rVV10's value. RPBE, without dispersion, has the same sign as r²SCAN+rVV10.", "zero_point_term_to_add_eV": {"r²SCAN+rVV10": 0.03}}, {"quantity": "reaction energy", "definition": "The energy of the path's end less that of the reactants apart. It's negative where the step releases energy. The product is the minimum in which this path ends, and may not be the lowest.", "eV": {"r²SCAN+rVV10": -2.63, "HSE06-D3(BJ)": -2.82, "rev-vdW-DF2": -2.2, "RPBE": -0.47}, "agreement": "The slab's 3 methods with dispersion agree on the sign, and span 0.62 eV, or 24% of r²SCAN+rVV10's value. RPBE, without dispersion, has the same sign as r²SCAN+rVV10.", "zero_point_term_to_add_eV": {"r²SCAN+rVV10": 0.03}}, {"quantity": "reaction energy to the lowest product found", "definition": "The same equation's energy, to the lowest product of a separate search over sites and conformers, which a learned potential proposed and DFT relaxed. No path to that product was calculated. This case's series take this value. Its route or site, before it relaxed: with the molecule's Hf brought to an O atom bonded to two Hf, and its Cl to a Hf atom bonded to five O. In it O82 is bonded to Hf94, Hf74 and Hf64; Hf84 is bonded to O81, O68, O78, O54 and Cl95; Hf94 is bonded to O82, O83, Cl97, O75, Cl96 and Cl98; Cl95 is bonded to Hf84.", "eV": {"r²SCAN+rVV10": -3.8, "HSE06-D3(BJ)": -4.07, "rev-vdW-DF2": -3.26, "RPBE": -1.34}, "agreement": "The slab's 3 methods with dispersion agree on the sign, and span 0.81 eV, or 21% of r²SCAN+rVV10's value. RPBE, without dispersion, has the same sign as r²SCAN+rVV10."}], "notes": ["HSE06-D3(BJ)'s exact exchange is on VASP's coarser grid (PRECFOCK = Fast). "], "states": {"about": "All of these are r²SCAN+rVV10's, unless a key names another method. An atom's number is its place in the cell, and a bonded neighbour is any atom within about 1.3 times the sum of the covalent radii, which at a saddle can be a mere contact. Energies count from the surface before the step, with any arriving gas far away. An imaginary wavenumber is from DFT's curvature along a direction that the optimiser's model gave, so its size is roughly a lower limit. A slab's gap and edges are those of the whole thin slab at its k-points, surface states and underside included, so they aren't the material's own. Where a molecule has no bound empty level, its LUMO is a state of its box. The dipole is the whole cell's, and is positive where its positive end is on top. Bader's charges are from VASP's smooth valence density, in basins that critic2 found, and in tests lay up to 0.23 e from those of our DFT code (about 6% of Si's, and 10% of H's). ", "in_order": [{"state": "the surface before the step", "is": "a minimum", "lengths_Å": {"O81–Hf55": 2.05}, "bonded_neighbours_Å": {"Hf55": "O72 1.97, O70 2.03, O81 2.05, O51 2.15, O66 2.17, O44 2.28", "O81": "Hf55 2.05, Hf84 2.06, Hf79 2.51"}, "bader_charges_e": {"Hf55": 2.59, "O81": -1.34}, "gap_eV": {"r²SCAN+rVV10": 4.25, "HSE06-D3(BJ)": 5.28}, "band_edges_from_the_vacuum_eV": {"r²SCAN+rVV10": {"highest_filled": -7.09, "lowest_empty": -2.84}, "HSE06-D3(BJ)": {"highest_filled": -7.8, "lowest_empty": -2.52}}, "dipole_e_Å": -0.38}, {"state": "the arriving gas", "is": "a molecule of HfCl₄", "lengths_Å": {"Hf94–Cl96": 2.3}, "bonded_neighbours_Å": {"Hf94": "Cl98 2.30, Cl97 2.30, Cl96 2.30, Cl95 2.30", "Cl96": "Hf94 2.30"}, "bader_charges_e": {"Cl96": -0.58}, "homo_lumo_gap_eV": {"r²SCAN+rVV10": 5.87, "HSE06-D3(BJ)": 6.8}}, {"state": "the adsorbed complex", "is": "a minimum off the path, the lowest that was found with the gas whole and none of the step's bonds parted, which may lie at another site", "energy_eV": -3.46, "lengths_Å": {"Hf94–Cl96": 2.36, "Hf94–O82": 2.03, "Hf94–O83": 2.09}, "bonded_neighbours_Å": {"O82": "Hf64 2.00, Hf94 2.03, Hf74 2.08", "O83": "Hf94 2.09, Hf69 2.20, Hf84 2.26", "Hf94": "O82 2.03, O83 2.09, Cl98 2.35, Cl96 2.36, Cl95 2.64, Cl97 2.68", "Cl96": "Hf94 2.36"}, "bader_charges_e": {"O82": -1.29, "O83": -1.35, "Hf94": 2.5, "Cl96": -0.63, "sum over the atoms from the gas": -0.09}, "gap_eV": {"r²SCAN+rVV10": 4.33, "HSE06-D3(BJ)": 5.31}, "dipole_e_Å": -1.07, "other_bonds_since_the_reactants": "Hf74–Cl97, O82–Hf94, O83–Hf94 and Hf84–Cl95 formed, and O66–Hf74 parted"}, {"state": "the path's start", "is": "a minimum", "energy_eV": -2.82, "lengths_Å": {"Hf94–O81": 2.23, "Cl96–Hf55": 3.71, "Hf94–Cl96": 2.33, "O81–Hf55": 2.07}, "other_bonds_since_the_reactants": "O72–Hf94, Hf79–Cl95 and Hf84–Cl97 formed, and Hf79–O81 parted"}, {"state": "the saddle", "is": "a saddle", "lengths_Å": {"Hf94–O81": 2.1, "Cl96–Hf55": 2.52, "Hf94–Cl96": 2.9, "O81–Hf55": 2.09}, "angles_deg": {"Cl96–Hf94–O81": 79, "Hf55–O81–Hf94": 102, "Hf94–Cl96–Hf55": 73, "O81–Hf55–Cl96": 89}, "bonded_neighbours_Å": {"Hf55": "O70 1.98, O66 2.07, O81 2.09, O51 2.10, O44 2.24, O72 2.60, Cl96 2.52", "O81": "Hf55 2.09, Hf94 2.10, Hf84 2.20", "Hf94": "O72 2.04, O81 2.10, Cl98 2.33, Cl95 2.48, Cl97 2.55, Cl96 2.90", "Cl96": "Hf55 2.52, Hf94 2.90"}, "bader_charges_e": {"Hf55": 2.58, "O81": -1.32, "Hf94": 2.47, "Cl96": -0.67, "sum over the atoms from the gas": -0.1}, "gap_eV": {"r²SCAN+rVV10": 4.34, "HSE06-D3(BJ)": 5.42}, "dipole_e_Å": -0.9, "other_bonds_since_the_reactants": "O72–Hf79, O72–Hf94, Hf79–Cl95 and Hf84–Cl97 formed, and Hf55–O72 and Hf79–O81 parted"}, {"state": "the path's end", "is": "a minimum", "energy_eV": -2.63, "lengths_Å": {"Hf94–O81": 2.12, "Cl96–Hf55": 2.57, "Hf94–Cl96": 3.86, "O81–Hf55": 2.16}, "bonded_neighbours_Å": {"O81": "Hf94 2.12, Hf84 2.15, Hf55 2.16", "Cl96": "Hf55 2.57, Hf74 2.65"}, "bader_charges_e": {"Hf55": 2.6, "O81": -1.32, "Hf94": 2.47, "Cl96": -0.66, "sum over the atoms from the gas": -0.12}, "gap_eV": {"r²SCAN+rVV10": 4.31, "HSE06-D3(BJ)": 5.37}, "dipole_e_Å": -0.87, "other_bonds_since_the_reactants": "O72–Hf79, O72–Hf94, Hf74–Cl96, O78–Hf94, Hf79–Cl95 and Hf84–Cl97 formed, and O72–Hf74 and Hf79–O81 parted"}]}, "structures": {"about": "Positions in Å of the reacting groups and the atoms that hold them, with the vacuum along +z. The slab is periodic in its plane, so two bonded atoms may be printed a cell apart. The minima and saddles are r²SCAN+rVV10's.", "the path's start": "O44 5.73 4.46 13.62; O51 3.76 3.10 14.68; Hf55 5.20 4.31 15.70; O66 6.31 2.58 15.25; O70 6.34 5.81 16.30; O72 4.57 3.15 17.29; Hf74 4.88 1.19 16.32; O78 1.01 5.01 15.63; Hf79 1.81 3.16 15.08; O81 3.52 5.41 16.15; Hf84 2.00 6.85 15.53; Hf94 3.38 4.61 18.22; Cl95 1.54 2.84 17.53; Cl96 5.16 5.82 19.09; Cl97 1.83 6.64 18.12; Cl98 2.69 3.88 20.34", "the saddle": "O44 5.75 4.51 13.61; O51 3.80 3.30 14.53; Hf55 5.15 4.33 15.77; O66 6.21 2.62 15.31; O70 6.27 5.91 16.20; O72 3.30 2.79 16.76; Hf74 4.76 1.11 16.35; O78 1.18 4.94 15.63; Hf79 1.91 3.05 15.09; O81 3.53 5.52 16.35; Hf84 2.00 6.88 15.53; Hf94 2.67 4.38 17.88; Cl95 0.59 3.05 17.67; Cl96 5.48 3.68 18.18; Cl97 1.51 6.63 18.08; Cl98 2.87 4.28 20.20", "the path's end": "O44 5.72 4.49 13.65; O51 3.80 3.19 14.51; Hf55 5.03 4.20 15.88; O66 6.17 2.50 15.23; O70 6.27 5.70 16.27; O72 3.19 3.09 16.78; Hf74 4.90 1.00 16.39; O78 1.15 4.95 15.71; Hf79 1.90 3.05 15.06; O81 3.48 5.64 16.33; Hf84 1.99 6.94 15.49; Hf94 2.26 4.59 17.72; Cl95 0.33 3.08 17.68; Cl96 5.73 2.93 18.01; Cl97 1.33 6.88 18.04; Cl98 3.12 4.48 19.87"}, "notes_on_the_results": {"doubts": ["Off the path, the search met a minimum at -3.77 eV in r²SCAN+rVV10, in which bonds have already changed (Hf94–Cl96 parted). So there may be an easier way, and no value counts from it.", "The path's start lies 0.64 eV above the adsorbed complex. No path up to it was converged, so a higher saddle may lie there. Or a much easier way may start from that complex."]}, "run_times": ["search for the step's paths with the learned potential PET-MAD and D3(BJ) (98 atoms): 4,627 s on 16 vCPUs (AMD EPYC).", "first guesses at the step's saddles with the learned potential PET-MAD and D3(BJ) (98 atoms): 690 s on 16 vCPUs (AMD EPYC).", "searches for saddles and their ends with a learned potential, and not DFT, 3 runs (98 atoms): 35 to 300 s each on one shared H100.", "turning groups about their bonds, with no energies: 3 s on 4 vCPUs (AMD EPYC).", "relaxations with a learned potential, and not DFT, 2 runs (98 atoms): 32 to 62 s each on one shared H100.", "checks of the proposed structures with the learned potential PET-MAD and D3(BJ), 2 runs (98 atoms): 35 to 216 s each on 8 vCPUs (Intel Xeon).", "r²SCAN+rVV10 relaxation in VASP, with the learned potential PET-MAD choosing the steps, 8 runs (93 to 98 atoms): 443 to 1,110 s each on 32 vCPUs (AMD EPYC).", "r²SCAN+rVV10 single point in VASP, after a rough start in RPBE, 11 runs (93 to 98 atoms): 263 to 773 s each on 32 vCPUs (AMD EPYC, Intel Xeon).", "r²SCAN+rVV10 relaxation of a molecule in VASP, with the learned potential PET-MAD choosing the steps (5 atoms): 147 s on 8 vCPUs (AMD EPYC).", "r²SCAN+rVV10 single point of a molecule in VASP, after a rough start in RPBE (5 atoms): 165 s on 8 vCPUs (AMD EPYC).", "r²SCAN+rVV10 search for saddles and their ends in VASP, with the learned potential PET-MAD choosing the steps (98 atoms): 14,149 s on 32 vCPUs (AMD EPYC).", "search for the lowest product with the learned potential PET-MAD and D3(BJ) (98 atoms): 565 s on 16 vCPUs (AMD EPYC).", "rev-vdW-DF2 single point in VASP, after a rough start in RPBE, 5 runs (93 to 98 atoms): 237 to 628 s each on 16 vCPUs (AMD EPYC).", "RPBE single point in VASP, after a rough start in RPBE, 5 runs (93 to 98 atoms): 175 to 350 s each on 16 vCPUs (AMD EPYC, Intel Xeon).", "HSE06-D3(BJ) single point in VASP, after a rough start in RPBE, 5 runs (93 to 98 atoms): 751 to 2,239 s each on 32 vCPUs (AMD EPYC, Intel Xeon).", "rev-vdW-DF2 single point of a molecule in VASP, after a rough start in RPBE (5 atoms): 198 s on 8 vCPUs (AMD EPYC).", "RPBE single point of a molecule in VASP, after a rough start in RPBE (5 atoms): 29 s on 8 vCPUs (Intel Xeon).", "HSE06-D3(BJ) single point of a molecule in VASP, after a rough start in RPBE (5 atoms): 45 s on 8 vCPUs (Intel Xeon).", "r²SCAN+rVV10 force constants by finite differences in VASP, 4 runs (93 to 98 atoms): 6,411 to 12,342 s each on 32 vCPUs (AMD EPYC).", "r²SCAN+rVV10 force constants by finite differences in VASP (5 atoms): 1,186 s on 8 vCPUs (Intel Xeon)."]}